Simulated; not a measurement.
{"formula": "Sr4PdZn", "space_group": "C2/c", "property": "Bader charges", "method": {"name": "r²SCAN, with Bader's analysis of the density", "program": "our DFT code", "known_error": "In our tests on over 100 crystals, our DFT code's and VASP's mean charges of an element differed by 0.01 e in the median, and by about 0.3 e at most, in perchlorates, where our DFT code's match a calculation with all the electrons."}, "notes": ["Sites are numbered by element in the order of the structure's list, and are given only where an element's atoms differ by 0.05 e or more.", "A Bader charge is not an oxidation state: in a salt it's usually smaller, and in an alloy it also counts how the atoms share the space.", "Our own script averages the atoms' charges, and gives any maximum of the density on a bond between two like atoms of a non-metal or metalloid to those atoms.", "Electrons between the atoms, as in an electride, count as an atom's unless the density has a maximum there.", "The remaining notes are on the crystal's structure and ground state.", "r²SCAN can give a metal moments that are too large, or that the real one lacks, and can choose the wrong order."], "caution": "The crystal's structure or ground state is in some doubt; see the notes after the results.", "structure": {"cell": {"a": 10.223, "b": 14.755, "c": 7.37, "beta": 126.97}, "sites": [["Sr", "8f", 0.1414, 0.1813, 0.1077], ["Sr", "8f", 0.1888, 0.4406, 0.2418], ["Pd", "4e", 0, 0.6325, 0.25], ["Zn", "4e", 0, 0.0041, 0.25]], "relaxed_in": "r²SCAN", "starting_structure": "a calculated one from the Alexandria database"}, "values": {"mean_charges_e": {"Sr": 1.06, "Pd": -2.41, "Zn": -1.83}, "charges_of_unlike_sites_e": {"Sr1": 1.11, "Sr2": 1.01}, "mean_basin_volumes_Å3": {"Sr": 29.3, "Pd": 56.0, "Zn": 48.8}}, "ground_state": {"method": "r²SCAN", "program": "our DFT code", "energy_above_hull_meV_per_atom": 67, "magnetic_order": "ferromagnetic", "kind_of_order_is_decided_in_this_method": false}, "notes_on_the_results": {"notes": ["The remaining notes are on the crystal's structure and ground state.", "The magnetic order is undecided, since the runs disagree on how the lowest states rank."]}, "run_times": {"this_property": ["Our DFT code, r²SCAN single point with Bader charges, 2 runs (12 atoms, 252 k-points, spin-polarised): 1.9 to 4.1 min each on 16 vCPUs (AMD EPYC)."]}}